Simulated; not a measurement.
{"property": "adsorption energy", "adsorbate": "ZrCl4", "adsorbate_name": "zirconium tetrachloride", "adsorbate_formula": "Cl4Zr", "surface": "bare NiO(100)", "series": ["Adsorption of the compounds MCl4 on bare NiO(100), changing the central atom M", "Adsorption of ZrCl4 on bare oxides, changing the oxide"], "definition": "The energy of the slab with one adsorbate, less those of the relaxed clean slab and the free adsorbate, so that a negative one means binding. It has no zero-point, thermal or spin–orbit term.", "method": "Plane-wave PAW DFT, with a dipole correction and Gaussian smearing of 0.01 eV, extrapolated to none. r²SCAN+rVV10 relaxed the slabs at a cutoff of 570 eV with the Γ point. rev-vdW-DF2, RPBE-D3 and HSE06-D3 are self-consistent single points on those structures, at 510 eV. D3 is the dftd3 library's, with zero damping for RPBE and Becke–Johnson damping for HSE06. The free adsorbate is in a box, at Γ. The DFT code's cutoffs are the middle of a smooth edge, and its single points have its search for lower electronic states. Its runs with the adsorbate are spin-polarised, with a free moment.", "slab": "The slab was cut from the bulk crystal, with 3 planes, of which the lowest is held. Its (111) planes of Ni have opposed moments, and the lattice is cubic, at that state's relaxed volume. Its back is bare and relaxed. Its cell has 48 Ni and 48 O, and one adsorbate on one side, which is 0.73 per nm².", "search": "The learned potential PET-MAD with D3, the learned potential PET-OMat with D3 and another learned potential proposed poses from 288 starts and 96 further moves. DFT took a few steps in 10 trials, and went on to relax 2. The search was for the whole molecule, and didn't look for its reactions, whose products may lie much lower. Starts were put in contact, so a barrier may lie between the gas and a structure here.", "known_errors": "Against 25 measured energies of small molecules on bare MgO, TiO₂ and ZnO, r²SCAN+rVV10 passed our check. It missed them by 0.12 eV on average (20% of their mean), always binding too strongly, and changes between like cases by 0.08 eV (23%). The other methods' errors in the energies were 9% in rev-vdW-DF2, 17% in RPBE-D3, 24% in HSE06-D3 and 19% in ωB97M-V. None of those adsorbates had Cl or Zr, so this case counts as unchecked. In 76 adsorptions of molecules on silicon and, less often, its oxide and nitride, mostly weak ones, the mean differences from our values corrected to CCSD(T) were 8% (0.05 eV) for r²SCAN+rVV10, 10% for rev-vdW-DF2, 12% for ωB97M-V, 15% for RPBE-D3 and 17% for HSE06-D3. In 70 random cases, two searches that were at least as thorough as this one differed by over 0.05 eV in five (by up to 1.2 eV, or about 50%), and in a sixth only one of them found a minimum with the molecule whole. So a lower structure is missed in a few per cent or more. In 25 cases, 1.3 to 2 times the area moved the energy by 0.02 eV on average (1%), and 0.19 at most. In 27 cases on nine crystalline faces, a slab half as thick again moved it by 0.01 eV on average (1%) and 0.08 at most, but on rutile TiO₂(110) the thickness moved it by up to 0.3 eV (12%).", "notes": ["No Hubbard U is applied to Ni."], "adsorption_energy_eV": {"r²SCAN+rVV10": -2.94, "rev-vdW-DF2": -2.68, "RPBE-D3": -2.34, "HSE06-D3": -2.94}, "agreement": "The 4 functionals agree on the sign. They span 0.60 eV, or 20% of r²SCAN+rVV10's value.", "log10_of_the_desorption_rate_per_s": {"about": "Only an estimate, which takes the binding energy for the barrier. Its prefactor of 1e16 per second is assumed, and could be off by two or three powers of ten. Each 0.1 eV of error in the energy is about another, and r²SCAN+rVV10 mostly binds too strongly, so the true rate is probably higher, and may lie outside the range. A reaction may come first.", "150 °C": {"r²SCAN+rVV10": -19, "range_over_the_functionals": [-19, -12]}, "300 °C": {"r²SCAN+rVV10": -10, "range_over_the_functionals": [-10, -5]}}, "in_r²SCAN+rVV10": {"geometry": {"about": "A bond here is a distance within 0.4 Å of the sum of two covalent radii, or 0.3 Å with H.", "binding": "Its Zr is bonded to 1 O of the surface; 4 of its Cl are each bonded to 1 Ni of the surface.", "bonds_to_the_surface": {"adsorbate Zr (which had bonds to 4 Cl) to surface O (which had bonds to 5 Ni)": {"ang": [1.93], "bond_index_ICOBI": [1.09]}, "adsorbate Cl (which had bonds to 1 Zr) to surface Ni (which had bonds to 5 O)": {"ang": [2.47, 2.48, 2.48, 2.48], "bond_index_ICOBI": [0.19, 0.19, 0.19, 0.19]}}, "height_of_its_lowest_Zr_over_the_outermost_Ni_and_O_ang": 2.15, "its_most_changed_bonds_free_and_adsorbed_ang": {"Zr–Cl": [[2.323, 2.454], [2.323, 2.453], [2.323, 2.452], [2.324, 2.452]]}, "largest_move_in_the_slab_but_for_H_ang": {"O": 0.22}, "shortest_distance_to_its_periodic_images_ang": 8.31}, "parts_of_the_energy_eV": {"straining_the_slab": 0.8, "straining_the_adsorbate": 2.36, "joining_the_two_in_those_shapes": -6.1}, "rVV10's_term_within_the_whole_eV": -0.69, "bader_charges_e": {"net_on_the_adsorbate's_atoms": -0.13, "at_its_closest_bonds_before_and_after": {"adsorbate Zr (which had bonds to 4 Cl)": [2.35, 2.4], "surface O (which had bonds to 5 Ni)": [-1.25, -1.24], "adsorbate Cl (which had bonds to 1 Zr)": [-0.59, -0.63], "surface Ni (which had bonds to 5 O)": [1.25, 1.23]}}, "dipole_of_the_free_adsorbate_debye": 0.01, "shift_of_the_vacuum_level_on_adsorption_eV": 0.48, "moments_muB": {"free_adsorbate": 0.0, "clean_slab": 0.0, "slab_with_the_adsorbate": 0.0, "of_which_on_the_adsorbate_by_hirshfeld": 0.01, "sum_of_the_slab's_atoms'_sizes_clean_and_covered": [77.9, 77.9]}, "vibrations": {"about": "Harmonic and unscaled. The slab is fixed but for atoms bonded to the adsorbate (unless 6.5 or more times as heavy as their partner), so some modes are partly the slab's. The zero-point change is with all of it fixed. The adsorbed list has only modes with over 12% of their kinetic energy on the adsorbate, so it may lack the Zr–O stretching against the surface, in which mostly the slab's lighter atom moves. Modes against the surface are rough, and those under 100 cm⁻¹ aren't listed.", "free_per_cm": [425, 423, 422, 373, 105, 104, 104], "adsorbed_per_cm": [637, 344, 344, 327, 283, 188, 171, 156, 137, 136, 126, 120, 119, 101], "change_of_zero_point_energy_on_adsorption_eV": 0.04}, "structure": {"about": "In Å, from the slab's nearest atom, with z along the outward normal.", "cell_ang": [[11.737, 0.0, 0.0], [0.0, 11.737, 0.0], [0.0, 0.0, 25.0]], "adsorbate": ["Zr 0.00 0.00 1.93", "Cl 1.71 -1.71 2.33", "Cl -1.71 -1.71 2.33", "Cl 1.71 1.71 2.33", "Cl -1.71 1.71 2.33"], "nearest_atoms_of_the_slab": ["O 0.00 0.00 0.00", "Ni 1.57 1.56 -0.14", "Ni 1.57 -1.56 -0.14", "Ni -1.57 -1.56 -0.14", "Ni -1.57 1.56 -0.14", "O 2.97 2.98 -0.27", "O 2.97 -2.98 -0.27", "O -2.98 -2.98 -0.27", "O -2.98 2.98 -0.27", "O 2.95 0.00 -0.24", "O 0.00 -2.95 -0.24", "O 0.00 2.95 -0.24", "O -2.96 0.00 -0.25", "Ni 4.41 1.47 -0.24", "Ni 4.41 -1.47 -0.24", "Ni -1.48 -4.42 -0.24", "Ni 1.46 4.42 -0.24", "Ni -1.48 4.42 -0.24", "Ni -4.42 -1.47 -0.24", "Ni -4.42 1.47 -0.24", "Ni 1.46 -4.42 -0.24"]}}, "orbital_levels_from_the_vacuum_eV": {"about": "A thin slab's edges differ from a thick crystal's, and may be those of either face. An empty level within 1.2 eV of the vacuum is left out.", "r²SCAN+rVV10": {"clean_slab_over_the_whole_zone": {"highest_filled": -4.78, "lowest_empty": -2.9}, "free_adsorbate": {"highest_filled": -8.67, "lowest_empty": -3.37}, "with_the_adsorbate_on_the_mesh": {"highest_filled": -5.21, "lowest_empty": -3.43, "shares_of_those_on_the_adsorbate": [0.0, 0.01]}}, "HSE06": {"clean_slab_over_the_whole_zone": {"highest_filled": -5.59, "lowest_empty": -2.0}, "free_adsorbate": {"highest_filled": -9.3, "lowest_empty": -3.11}, "with_the_adsorbate_on_the_mesh": {"highest_filled": -6.11, "lowest_empty": -3.01, "shares_of_those_on_the_adsorbate": [0.0, 0.94]}}}, "runs_below": "They are those on the slab with its adsorbate, and any that ran out of memory. The references' had like inputs, and are left out with their warnings. The first steps were stopped after six on purpose, which the DFT code can call a failure.", "run_times": ["relaxations with a learned potential, and not DFT (101 atoms): 13 s on one shared H100.", "search for poses with the learned potential PET-MAD-S 1.6.0 and D3 (101 atoms): 859 s on 16 vCPUs (Intel Xeon).", "search for poses with the learned potential PET-OMat-S 1.0.0 and D3 (101 atoms): 396 s on 16 vCPUs (Intel Xeon).", "r²SCAN+rVV10 first steps from several poses in the DFT code, 3 runs (101 atoms): 270 to 577 s each on 8 vCPUs (AMD EPYC).", "r²SCAN+rVV10 relaxation (101 atoms): 210 s on 8 vCPUs (Intel Xeon).", "r²SCAN+rVV10 forces at displaced structures, for vibrations, in the DFT code (101 atoms): 3,735 s on 8 vCPUs (AMD EPYC).", "r²SCAN+rVV10 single point (101 atoms): 381 s on 8 vCPUs (AMD EPYC).", "rev-vdW-DF2 and RPBE single points (101 atoms): 217 s on 8 vCPUs (AMD EPYC).", "run in the DFT code that needed more memory: 944 s on 8 vCPUs (AMD EPYC).", "HSE06 single point (101 atoms): 740 s on 16 vCPUs (AMD EPYC)."]}